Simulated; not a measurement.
{"formula": "Sr2CuAu3Al4", "space_group": "P-4m2", "property": "relaxed structure and formation energy", "method": {"name": "r²SCAN", "program": "our DFT code", "known_error": "On alloys and other crystals with few anions or none in our tests, it missed measured formation enthalpies by 0.05 eV per atom and volumes by 1.5% on average. Its competing phases and elements may have used any of our builds. Put on one zero, their energies agreed within 0.13 meV per atom in nine of ten, but about one magnetic run in fifty ended in another state."}, "notes": ["A learned potential took the relaxation's first steps, and DFT finished it. No distortion of lower symmetry was looked for, except any that an order of spins or orbitals brings, so the crystal may be unstable against one.", "The values with spin–orbit coupling rest on a further run, with no atom moved. All the others leave it out. In our tests on six compounds, our DFT code and VASP differed by 0.01 eV per atom on average in the coupling's effect on the formation energy.", "The hull is built from a list of measured and predicted phases of these elements, in the same method. Most of those were relaxed by a learned potential and then loosely by DFT, which in a few left the potential's cell as it was.", "In our tests the cohesive energies of 22 transition metals missed by 0.4 eV per atom on average, and a compound carries its elements' errors in proportion.", "The states at the Fermi level are averaged over about 0.1 eV.", "A label such as Au1 counts that element's sites, in the structure's order.", "The formation energy is relative to fcc Sr (ferromagnetic in r²SCAN, unlike the real metal; the moments lower that metal by about 8 meV per Sr atom), fcc Cu, fcc Au and fcc Al.", "Our list of phases has no other structure of this formula, so none was compared."], "structure": {"cell": {"a": 4.445, "c": 10.506}, "sites": [["Sr", "2g", 0, 0.5, 0.2456], ["Cu", "1a", 0, 0, 0], ["Au", "1b", 0.5, 0.5, 0], ["Au", "2g", 0, 0.5, 0.6323], ["Al", "1c", 0.5, 0.5, 0.5], ["Al", "1d", 0, 0, 0.5], ["Al", "2g", 0, 0.5, 0.8818]], "relaxed_in": "r²SCAN", "before_relaxation": {"source": "a calculated one from the Alexandria database", "space_group": "P-4m2", "cell": {"a": 4.46, "c": 10.686}, "sites": [["Sr", "2g", 0, 0.5, 0.246], ["Cu", "1a", 0, 0, 0], ["Au", "1b", 0.5, 0.5, 0], ["Au", "2g", 0, 0.5, 0.6337], ["Al", "1c", 0.5, 0.5, 0.5], ["Al", "1d", 0, 0, 0.5], ["Al", "2g", 0, 0.5, 0.8802]]}}, "values": {"formation_energy_eV_per_atom": -0.591, "energy_above_hull_meV_per_atom": 31, "cohesive_energy_eV_per_atom": 3.8, "band_gap_eV": 0.0, "states_at_fermi_level_per_eV_per_atom": 0.46, "unenhanced_sommerfeld_coefficient_mJ_per_K2_per_mol_of_atoms": 1.1, "density_g_per_cm3": 7.5, "volume_Å3_per_atom": 20.76, "magnetic_order": "none", "formation_energy_with_spin_orbit_eV_per_atom": -0.616, "band_gap_with_spin_orbit_eV": 0.0, "states_at_fermi_level_with_spin_orbit_per_eV_per_atom": 0.47, "dimensions_of_bonding": 3, "is_polar": false, "nearest_neighbours_Å": {"Au–Al": 2.55, "Cu–Al": 2.55, "Sr–Au": 3.39}, "neighbours": {"Sr": "6 Au (4 at 3.39 and 2 at 3.41 Å), 2 Cu at 3.41 Å and 8 Al (4 at 3.42 and 4 at 3.48 Å)", "Cu": "4 Al at 2.55 Å, 4 Au at 3.14 Å and 4 Sr at 3.41 Å [distorted cuboctahedron]", "Au1": "4 Al at 2.55 Å, 4 Cu at 3.14 Å and 4 Sr at 3.41 Å", "Au2": "5 Al at 2.62 Å and 4 Sr at 3.39 Å", "Al1 and Al2": "4 Au at 2.62 Å, 4 Al at 3.14 Å and 4 Sr at 3.48 Å [distorted cuboctahedron]", "Al3": "2 Cu at 2.55 Å, 3 Au (2 at 2.55 and 1 at 2.62 Å) and 4 Sr at 3.42 Å"}, "lowest_mixture_of_other_formulas": [{"formula": "SrAu2Al2", "space_group": "I4/mmm", "share_of_atoms": 0.571, "formation_energy_eV_per_atom": -0.701, "structure_is_from": "OQMD"}, {"formula": "SrCu7Al6", "space_group": "Cmcm", "share_of_atoms": 0.2, "formation_energy_eV_per_atom": -0.351, "structure_is_by_analogy": true}, {"formula": "SrAuAl", "space_group": "P2_13", "share_of_atoms": 0.193, "formation_energy_eV_per_atom": -0.682, "structure_is_from": "Alexandria"}, {"formula": "SrAuAl3", "space_group": "I4mm", "share_of_atoms": 0.036, "formation_energy_eV_per_atom": -0.539, "structure_is_by_analogy": true}], "energy_above_that_mixture_meV_per_atom": 31}, "notes_on_the_results": {"notes": ["No lower state came from starting with parallel spins."]}, "run_times": {"relaxation_and_ground_state": ["The learned potential PET-MAD, first guess at the structure, which DFT may not use (10 atoms): 10 s on 4 vCPUs (AMD EPYC).", "Our DFT code, r²SCAN single point, 5 runs (10 atoms): from 14 s (192 k-points, light settings) to 27 s (432 k-points) on 4 vCPUs (AMD EPYC), summing to 99 s.", "Our DFT code, r²SCAN relaxation (10 atoms, 196 k-points, 5 steps): 13 s on 16 vCPUs (AMD EPYC).", "Our DFT code, r²SCAN single point with band energies (10 atoms, 256 k-points, bands at 121 k-points): 17 s on 16 vCPUs (AMD EPYC).", "Our DFT code, r²SCAN single point with density of states (10 atoms, 147 k-points, 1,176-point k-mesh for the density of states): 11 s on 16 vCPUs (AMD EPYC).", "Our DFT code, r²SCAN+SOC single point with density of states (10 atoms, 147 k-points, 1,176-point k-mesh for the density of states): 40 s on 16 vCPUs (AMD EPYC).", "Together these used 29 vCPU-minutes."]}}